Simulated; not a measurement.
{"formula": "CsAgMnCl6", "space_group": "P312", "property": "refractive index and optical absorption", "method": {"name": "r²SCAN+U+rVV10 by independent particles, moved to HSE06's gap, without excitons, local fields, phonons or spin–orbit coupling", "program": "dft", "known_error": "Our tests don't cover a spectrum that fails its checks."}, "notes": ["HSE06 can hold up moments and open a false gap in a compound that is really a metal, as many with one d electron or a mixed valence are.", "Coordinates of k are in the reciprocal axes of the conventional cell.", "The remaining notes are on the crystal's structure and ground state.", "r²SCAN+U+rVV10 can choose the wrong magnetic order, or give one to a crystal that really has none."], "caution": "Some of these results are doubtful; see the notes after them.", "structure": {"cell": {"a": 6.504, "c": 7.686}, "sites": [["Cs", "1a", 0, 0, 0], ["Ag", "1d", "1/3", "2/3", 0.5], ["Mn", "1f", "2/3", "1/3", 0.5], ["Cl", "6l", 0.3774, 0.0061, 0.6864]], "relaxed_in": "r²SCAN+U+rVV10 (U = 1.7 eV on Mn)", "starting_structure": "a calculated one from the Alexandria database"}, "values": {"refractive_index_at_589_nm": null, "onset_of_direct_absorption_at_1_per_μm_eV": null}, "ground_state": {"method": "r²SCAN+U+rVV10", "program": "dft", "energy_above_hull_meV_per_atom": 109, "magnetic_order": "ferrimagnetic", "kind_of_order_is_decided_in_this_method": false}, "notes_on_the_results": {"notes": ["The unshifted direct gap is under 0.15 eV. The dipoles grow as one over that gap, and a shift doesn't shrink them, so the absorption near the edge can be far too high. So none of the figures in these notes is given as a value.", "Optical spectrum by independent particles, in the DFT code with r²SCAN+U+rVV10, without excitons, local fields, phonons or spin–orbit coupling. Every transition is moved up by 0.50 eV, which makes the least direct gap 0.64 eV, as in HSE06. The band gap in HSE06 is 0.53 eV, and without phonons nothing is absorbed between the two.", "The transition across r²SCAN+U+rVV10's least direct gap, at a point near k = (0.33, 0.33, 0.12), is weak: its Kane energy 2|p|²/m is 0.01 eV, as a mean over polarisations (0.02 across c and 0.00 along c). No transition at that point up to 3.0 eV higher has a mean Kane energy of 1 eV. But absorption is strong just above that gap, from transitions at other k-points, so this one doesn't describe the edge, which is given no Kane energy.", "Averaged over polarisations, absorption reaches 1 per μm (10⁴ cm⁻¹) at 0.65 eV, which is 0.12 eV above the band gap of 0.53 eV, and 10 per μm at 0.73 eV. At 589 nm (2.10 eV) it is 19 per μm.", "The polarisations' onsets lie close together: their spread, from where one reaches 1 per μm to where all do, is 0.04 eV.", "Up to 8 eV, the mean ε₂, smoothed by 0.1 eV, has 5 peaks, of which the lowest in energy and the most prominent are 10 at 0.8 eV, 4.8 at 2.0 eV, 6.1 at 2.8 eV and 1.8 at 7.9 eV.", "With the ions held, the mean permittivity is 7.10 in the static limit, for a long-wave index of 2.66 and a birefringence of 0.761. At 589 nm the mean refractive index is 2.21 (2.50 across c and 1.50 along c), with a birefringence of 0.996. That photon's energy lies above the direct gap, so the index there is the real part of a complex one, and can change fast with the wavelength. The mean index doesn't rise from 656 nm to 486, where it is 3.23 and 2.50, so it has no Abbe number.", "Sunlight (AM1.5G) offers 65.6 mA/cm² above the band gap of 0.53 eV, of which a film 500 nm thick on a mirror, with no reflection at its front, absorbs 43.8 by direct transitions. With only the radiative loss of a perfect absorber with that gap, the film's efficiency would be 10.6%.", "The shift exceeds the gap that it corrects, so the strength of the absorption near the edge is uncertain. In a magnet one shift for all transitions is crude, and those within an ion's own shell, which colour many such crystals, are missing.", "The remaining notes are on the crystal's structure and ground state.", "The magnetic order is undecided, since the lowest states are too close to rank with confidence.", "The crystal has moments on Ag, which has no U, and in our tests on such compounds so narrow a gap in r²SCAN+U+rVV10 was typically a seventh of HSE06's."]}, "run_times": {"this_property": ["HSE06 single point with band energies, 3 runs (9 atoms, 24 k-points, spin-polarised): from 53 s (bands at 4 k-points) to 2.1 min (bands at 10 k-points) on 16 vCPUs (Intel Xeon), summing to 4.6 min.", "PBEsol+U single point, 6 runs (9 atoms, 12 k-points, spin-polarised): 10 to 14 s each on 4 vCPUs (Intel Xeon), summing to 76 s.", "PBEsol+U search for the lowest filling of the orbitals (9 atoms, 12 k-points, spin-polarised, light settings): 11 s on 4 vCPUs (Intel Xeon).", "r²SCAN+U+rVV10 single point with independent-particle optics (9 atoms, 8×8×8 k-mesh, 99 bands, k·p interpolation between the k-points, spin-polarised): 81 s on 16 vCPUs (Intel Xeon).", "r²SCAN+U+rVV10 single point with independent-particle optics (9 atoms, 8×8×8 k-mesh, 1 k-point for the optics, 18 empty bands, spin-polarised): 79 s on 16 vCPUs (Intel Xeon).", "Together these used 2.0 vCPU-hours."]}}